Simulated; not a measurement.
{"formula": "La3RhO6", "space_group": "R-3", "property": "band gap under pressure", "method": {"name": "r²SCAN, from cells of slightly less and more volume with the shape and atoms relaxed, at 0 K", "program": "dft", "known_error": "In our tests of r²SCAN on nine mostly stiff crystals without moments, the gap's dE/d ln V was on average 1.0 eV from the measured one and its dE/dP 7 meV per GPa, though a soft crystal's error per GPa can be many times that."}, "notes": ["The remaining notes are on the crystal's structure and ground state.", "In our tests on compounds of Rh, Ir, Pd, Pt or Au with oxygen or a halogen, the gap in r²SCAN was typically 30 to 50% narrower than HSE06's, which may itself be too wide."], "structure": {"cell": {"a": 10.173, "c": 10.376}, "sites": [["La", "18f", 0.0477, 0.2686, 0.1805], ["Rh", "3a", 0, 0, 0], ["Rh", "3b", 0, 0, 0.5], ["O", "18f", 0.0308, 0.194, 0.904], ["O", "18f", 0.0394, 0.1989, 0.3992]], "relaxed_in": "r²SCAN", "starting_structure": "a calculated one from the Alexandria database"}, "values": {"gap_slope_with_pressure_meV_per_GPa": -40.2, "gap_slope_with_log_volume_eV": 4.82, "least_direct_gap_slope_with_log_volume_eV": 4.97, "hydrostatic_bulk_modulus_GPa": 120}, "ground_state": {"method": "r²SCAN", "program": "dft", "energy_above_hull_meV_per_atom": 61, "band_gap_eV": 1.72, "magnetic_order": "none"}, "notes_on_the_results": {"notes": ["With 2% less and more volume (steps of 0.02 in ln V), and the shape and atoms relaxed, the pressure changes by +2.55 and −2.25 GPa, which is a bulk modulus of 120 GPa. Each 1% of volume changes a by 0.17% and c by 0.65%.", "The r²SCAN gap changes by −98 meV when squeezed and by +95 meV when stretched, so dE/d ln V is 4.82 eV and dE/dP is −40.2 meV per GPa.", "The least direct gap changes by −102 meV when squeezed and by +97 meV when stretched, so its dE/d ln V is 4.97 eV and its dE/dP is −41.5 meV per GPa."]}, "run_times": {"this_property": ["r²SCAN relaxation in a fixed cell, 7 runs (20 atoms, 128 k-points): from 11 s to 31 s (both of those: 4 steps) on 16 vCPUs, summing to 2.3 min.", "r²SCAN single point with band energies, 3 runs (20 atoms, 54 k-points, bands at 39 k-points): 8 to 15 s each on 16 vCPUs, summing to 32 s.", "Together these used 45 vCPU-minutes."]}}